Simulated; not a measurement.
{"formula": "CdFeTeO6", "space_group": "P4_2nm", "property": "electric field gradients and quadrupole couplings", "method": {"name": "r²SCAN+U (U = 2.5 eV on Fe)", "program": "dft", "known_error": "In our tests on 74 crystals, none a known magnet or with a U, 83 quadrupole couplings lay typically 10% from the measured ones, but small ones can be far off, and in four salts with nearly degenerate d orbitals Fe's Mössbauer splittings were mostly 1.6 to 3 times too large."}, "notes": ["The gradients are for atoms at rest. Vzz is the tensor's principal value of largest size. A coupling is the size of eQVzz/h, for the isotope's tabulated quadrupole moment Q (Stone, IAEA, INDC(NDS)-0833, 2021). A site's number counts its element's sites in the structure's order.", "Spin–orbit coupling is left out, which can move the gradients at and beside Te. In our tests it moved some heavy elements' by next to nothing, and Bi's in Bi₂Se₃ by over half.", "The gradients are those of the magnetic state, whose order, uneven filling of the orbitals or slight distortion can give a site a gradient or an asymmetry that the structure's symmetry forbids. Where it makes a site's atoms differ, the largest is given. An NQR line leaves out the hyperfine field of that order, which would split it.", "The remaining notes are on the crystal's structure and ground state.", "r²SCAN+U can choose the wrong magnetic order, or give one to a crystal that really has none."], "caution": "Some of these results are doubtful; see the notes after them.", "structure": {"cell": {"a": 4.754, "c": 9.417}, "sites": [["Cd", "2a", 0, 0, 0], ["Fe", "2a", 0, 0, 0.3295], ["Te", "2a", 0, 0, 0.6676], ["O", "4c", 0.1743, 0.1743, 0.5018], ["O", "4c", 0.2014, 0.2014, 0.8106], ["O", "4c", 0.2124, 0.2124, 0.1792]], "relaxed_in": "r²SCAN+U (U = 2.5 eV on Fe)", "starting_structure": "a calculated one from the Alexandria database"}, "values": {"sites": {"Cd": {"Vzz_1e21_V_per_m2": -3.65, "asymmetry": 0.64}, "Fe": {"Vzz_1e21_V_per_m2": 2.06, "asymmetry": 0.68}, "Te": {"Vzz_1e21_V_per_m2": 1.9, "asymmetry": 0.25}, "O1": {"Vzz_1e21_V_per_m2": -12.1, "asymmetry": 0.22, "Vzz_axis": "at right angles to c", "isotope": "17O", "quadrupole_coupling_size_MHz": 7.5, "highest_NQR_line_MHz": 2.23}, "O2": {"Vzz_1e21_V_per_m2": 11.1, "asymmetry": 0.86, "Vzz_axis": "towards a neighbouring Te", "isotope": "17O", "quadrupole_coupling_size_MHz": 6.89, "highest_NQR_line_MHz": 1.86}, "O3": {"Vzz_1e21_V_per_m2": -11.1, "asymmetry": 0.96, "Vzz_axis": "at right angles to c", "isotope": "17O", "quadrupole_coupling_size_MHz": 6.89, "highest_NQR_line_MHz": 1.84}}}, "ground_state": {"method": "r²SCAN+U", "program": "dft", "energy_above_hull_meV_per_atom": 141, "magnetic_order": "antiferromagnetic", "kind_of_order_is_decided_in_this_method": false}, "notes_on_the_results": {"notes": ["By Löwdin's projections, O1's p orbital along the axis of Vzz holds 1.88 electrons, and the two across it 1.59 each on average; O2's p orbital along the axis of Vzz holds 1.52 electrons, and the two across it 1.80 each on average; O3's p orbital along the axis of Vzz holds 1.87 electrons, and the two across it 1.62 each on average. These counts move charge from anions to cations, so they compare only between sites with like neighbours, and to about 0.03 electron. In our tests such counts followed large changes of a gradient, but not always those of about 10%.", "At Cd, Fe and Te, a coarser mesh of k-points may change the gradient by up to a quarter, or by 0.04 × 10²¹ V/m² where it is small.", "Where the asymmetry is near 1, Vzz's sign and axis say little.", "The remaining notes are on the crystal's structure and ground state.", "The magnetic order is undecided, since the lowest states are too close to rank with confidence.", "The electrons with a U may settle in several states, and this is the lowest that a search found in this cell.", "The crystal comes out as a metal with its U, which suits insulators: a U favours moments, and an order of charges or orbitals that would open a gap can be missed."]}, "run_times": {"this_property": ["r²SCAN+U single point with electric field gradients, 2 runs (36 atoms, spin-polarised): 47 s (243 k-points) and 53 s (147 k-points) on 16 vCPUs (Intel Xeon).", "r²SCAN+U single point (36 atoms, 256 k-points, spin-polarised): 95 s on 16 vCPUs (Intel Xeon).", "Together these used 52 vCPU-minutes."]}}